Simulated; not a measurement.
{"formula": "LiYbW2O8", "space_group": "P2/c", "property": "relaxed structure and ground state", "method": {"name": "B3LYP", "program": "dft", "in_general": "The crystal is relaxed with density functional theory in a plane-wave PAW code, using B3LYP, a hybrid functional that was fitted to molecules, with a fifth of exact exchange, with spin. DFT starts from a learned potential's guess (PET-MAD or PET-OMat) where that lies near the starting structure, and from the starting structure too where the guess goes far. A few collinear magnetic orders are tried wherever a moment survives, and the relaxation keeps the starting symmetry unless such an order lowers it. All this is at 0 K, for perfectly ordered crystals, without zero-point energy, spin–orbit coupling, a Hubbard U or long-range dispersion forces. Here r²SCAN relaxes each crystal first and searches its magnetic orders. B3LYP then relaxes it again on a coarser k-mesh, and its energy is corrected to the usual mesh by the change that r²SCAN shows between the two. In HSE06, where we tested it, that leaves an error of about 2 meV per atom in an insulator, and up to 20 in a metal. Where both functionals give a crystal no moments and a gap of over 0.15 eV, and r²SCAN shows that the coarser mesh displaces its structure, that is corrected in the same way."}, "notes": ["Yb's 4f electrons are in the valence. Functionals often place such levels poorly, and we haven't tested B3LYP on them."], "structure": {"cell": {"a": 4.994, "b": 6.023, "c": 10.955, "beta": 115.31}, "sites": [["Li", "2e", 0, 0.2533, 0.25], ["Yb", "2f", 0.5, 0.8257, 0.25], ["W", "4g", 0.2651, 0.3238, 0.0161], ["O", "4g", 0.1596, 0.3943, 0.5981], ["O", "4g", 0.2288, 0.1324, 0.1322], ["O", "4g", 0.2816, 0.1476, 0.888], ["O", "4g", 0.3455, 0.4041, 0.3899]], "relaxed_in": "B3LYP", "starting_structure": "a calculated one from the Materials Project", "before_relaxation": {"space_group": "P2/c", "cell": {"a": 5.073, "b": 6.027, "c": 11.146, "beta": 114.66}, "sites": [["Li", "2e", 0, 0.2273, 0.25], ["Yb", "2f", 0.5, 0.8395, 0.25], ["W", "4g", 0.2564, 0.3289, 0.0113], ["O", "4g", 0.1605, 0.3855, 0.5946], ["O", "4g", 0.2283, 0.1484, 0.1357], ["O", "4g", 0.2799, 0.1316, 0.8921], ["O", "4g", 0.3359, 0.4095, 0.3931]]}}, "values": {"volume_Å3_per_atom": 12.41, "density_g_per_cm3": 7.53, "formation_energy_eV_per_atom": -2.666, "band_gap_eV": 4.05, "least_direct_gap_eV": 4.07, "magnetic_order": "ferromagnetic", "net_spin_moment_μB_per_formula_unit": 1.0, "largest_atomic_spin_moment_μB": 0.98}, "notes_on_the_results": {"notes": ["Relaxed LiYbW₂O₈: space group P2/c, 24 atoms in the primitive cell, 12.41 Å³ per atom, 7.53 g/cm³", "Neighbours: Li has 4 O (2 at 1.97 and 2 at 2.18 Å) [LiO₄, with angles of 96, 101, 125 and 141°]. Yb has 6 O (2 at 2.22, 2 at 2.24 and 2 at 2.33 Å) [YbO₆ octahedron, angles 75 to 107°]. W has 6 O at 1.78 to 2.29 Å [WO₆ octahedron, uneven bonds, angles 73 to 103°]. O1 has 2 W at 1.99 and 2.09 Å and 1 Yb at 2.24 Å. O2 has 1 W at 1.78 Å, 1 Li at 2.18 Å and 1 Yb at 2.33 Å. O3 has 1 W at 1.79 Å and 1 Yb at 2.22 Å. O4 has 2 W at 1.83 and 2.29 Å and 1 Li at 1.97 Å. The shortest W–W distance is 3.29 Å, Li–W 3.38 Å, Li–Yb 3.59 Å and Yb–W 3.69 Å.", "DFT ends in this structure both from the starting structure and from a learned potential's guess. Those two relaxations were in r²SCAN, from whose result B3LYP went on.", "Formation energy: −2.666 eV per atom, from bcc Li (space group Im-3m), fcc Yb (space group Fm-3m), bcc W (space group Im-3m) and O₂ molecules.", "Magnetism: undecided, since no other order was obtained on this structure. The results here are for the one that reached it, which is ferromagnetic, with a net moment of 1.00 μB per formula unit (μ₀M = 0.078 T). That doubt is from r²SCAN's search. The moments within atomic spheres, whose radii are about 0.4 of each atom's shortest bond and so grow with it, are Yb 0.98 μB. This order is the lowest that a search in r²SCAN found from 13 collinear starts. B3LYP didn't give both parallel and opposed spins in states that can be compared, so no energy between orders is given.", "This order strains the crystal by up to 0.3% and shifts atoms by up to 0.01 Å, which is averaged out in the structure above.", "r²SCAN had relaxed the crystal to 11.94 Å³ per atom.", "Band gap (B3LYP): 4.05 eV, indirect, from a point near k = (0.4, 0, 0) to the zone-boundary point k = (0, 0, 0.5). Both edges belong to the minority spin. The least direct gap within one spin is 4.07 eV, at a point near k = (0.4, 0, 0). On this structure r²SCAN's gap is 0.82 eV, and direct, at the zone-boundary point k = (0.5, 0, −0.5). Here k is in the reciprocal axes of the conventional cell."]}, "run_times": {"this_calculation": ["The learned potential PET-MAD, first guess at the structure, which DFT may not use (24 atoms): 14 s on 4 vCPUs (Intel Xeon).", "r²SCAN single point, 23 runs (spin-polarised): from 26 s (24 atoms, 48 k-points, light settings) to 11 min (48 atoms, 64 k-points) on 16 vCPUs, summing to 36 min.", "r²SCAN single point (24 atoms, 48 k-points, light settings): 18 s on 4 vCPUs (AMD EPYC).", "r²SCAN relaxation, 6 runs (spin-polarised): from 2.5 min (48 atoms, 36 k-points, 2 steps) to 11 min (48 atoms, 40 k-points, 11 steps) on 16 vCPUs, summing to 36 min.", "r²SCAN relaxation (48 atoms, 36 k-points, spin-polarised, 9 steps): 20 min on 32 vCPUs (AMD EPYC).", "r²SCAN relaxation, with its SCF unconverged (48 atoms, 36 k-points, spin-polarised): 8.8 min on 16 vCPUs (Intel Xeon).", "B3LYP single point, 2 runs (48 atoms, 8 k-points, spin-polarised): 31 to 39 min each on 32 vCPUs (Intel Xeon).", "B3LYP single point (24 atoms, 30 k-points, spin-polarised): 16 min on 16 vCPUs (AMD EPYC).", "PBEsol+U single point (48 atoms, 6 k-points, spin-polarised): 52 s on 4 vCPUs (AMD EPYC).", "B3LYP relaxation (48 atoms, 8 k-points, spin-polarised, 11 steps): 2.2 h on 32 vCPUs (AMD EPYC).", "r²SCAN single point with band energies, 2 runs (24 atoms, 120 k-points, spin-polarised): 2.0 min (bands at 46 k-points) and 4.7 min (bands at 199 k-points) on 16 vCPUs.", "B3LYP single point with band energies (24 atoms, 30 k-points, bands at 5 k-points, spin-polarised): 16 min on 16 vCPUs (AMD EPYC).", "Together these used 149 vCPU-hours."]}}